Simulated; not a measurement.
{"formula": "SrHf4(AsO4)6", "space_group": "R-3", "property": "electric field gradients and quadrupole couplings", "method": {"name": "r²SCAN", "program": "dft", "known_error": "In our tests on 74 crystals, 83 quadrupole couplings of various elements lay typically 10% from the measured ones, and within 25% four times in five, though small ones can be far off."}, "notes": ["The gradients are for atoms at rest. Vzz is the tensor's principal value of largest size. A coupling is the size of eQVzz/h, for the isotope's tabulated quadrupole moment Q (Stone, IAEA, INDC(NDS)-0833, 2021). A site's number counts its element's sites in the structure's order.", "Spin–orbit coupling is left out, which can move the gradients at and beside Hf. In our tests it moved some heavy elements' by next to nothing, and Bi's in Bi₂Se₃ by over half.", "The remaining notes are on the crystal's structure and ground state.", "The gap in r²SCAN is typically 20 to 30% too narrow, by our tests."], "values": {"sites": {"Sr": {"Vzz_1e21_V_per_m2": -12.2, "asymmetry": 0.0, "isotope": "87Sr", "quadrupole_coupling_size_MHz": 89.9, "highest_NQR_line_MHz": 15.0}, "Hf1": {"Vzz_1e21_V_per_m2": -7.65, "asymmetry": 0.0, "isotope": "177Hf", "quadrupole_coupling_size_MHz": 624, "highest_NQR_line_MHz": 134}, "Hf2": {"Vzz_1e21_V_per_m2": 4.85, "asymmetry": 0.0, "isotope": "177Hf", "quadrupole_coupling_size_MHz": 395, "highest_NQR_line_MHz": 84.7}, "As": {"Vzz_1e21_V_per_m2": -2.03, "asymmetry": 0.77, "Vzz_axis": "at right angles to c", "isotope": "75As", "quadrupole_coupling_size_MHz": 15.3, "highest_NQR_line_MHz": 8.37}, "O1": {"Vzz_1e21_V_per_m2": 12.8, "asymmetry": 0.09, "isotope": "17O", "quadrupole_coupling_size_MHz": 7.94, "highest_NQR_line_MHz": 2.38}, "O2": {"Vzz_1e21_V_per_m2": 12.5, "asymmetry": 0.25, "isotope": "17O", "quadrupole_coupling_size_MHz": 7.73, "highest_NQR_line_MHz": 2.29}, "O3": {"Vzz_1e21_V_per_m2": 13.2, "asymmetry": 0.03, "isotope": "17O", "quadrupole_coupling_size_MHz": 8.18, "highest_NQR_line_MHz": 2.45}, "O4": {"Vzz_1e21_V_per_m2": 13.0, "asymmetry": 0.11, "isotope": "17O", "quadrupole_coupling_size_MHz": 8.02, "highest_NQR_line_MHz": 2.4}}}, "structure": {"cell": {"a": 8.931, "c": 23.975}, "sites": [["Sr", "3a", 0, 0, 0], ["Hf", "6c", 0, 0, 0.1466], ["Hf", "6c", 0, 0, 0.3553], ["As", "18f", 0.0058, 0.2863, 0.748], ["O", "18f", 0.0044, 0.8119, 0.1914], ["O", "18f", 0.0148, 0.182, 0.0866], ["O", "18f", 0.0746, 0.2184, 0.4012], ["O", "18f", 0.0819, 0.2162, 0.6963]], "relaxed_in": "r²SCAN", "starting_structure": "a guess, made by putting other elements into another crystal's structure, and relaxing or resizing it with learned potentials"}, "ground_state": {"method": "r²SCAN", "program": "dft", "energy_above_hull_meV_per_atom": 0, "magnetic_order": "none"}, "notes_on_the_results": {"notes": ["By Löwdin's projections, As's p orbital along the axis of Vzz holds 0.64 electrons, and the two across it 0.65 each on average. These counts move charge from anions to cations, so they compare only between sites with like neighbours, and to about 0.03 electron. In our tests an imbalance of under 0.2 electron followed the gradient poorly."]}, "run_times": {"this_property": ["r²SCAN single point with electric field gradients (35 atoms, 98 k-points): 16 s on 16 vCPUs (AMD EPYC).", "r²SCAN single point (35 atoms, 98 k-points): 24 s on 16 vCPUs (AMD EPYC).", "Together these used 11 vCPU-minutes."]}}